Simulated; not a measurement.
{"formula": "CaWO4", "space_group": "I4_1/a", "property": "barrier to an ion's migration", "of": {"ion": "Ca", "charge": 2, "mechanism": "vacancy", "path": "the easiest that leads in all three directions"}, "method": {"name": "r²SCAN in a supercell, on paths from nudged elastic bands in the learned potential PET-MAD", "program": "The DFT code, with UPET 0.3.1 and ASE 3.30 for the paths", "known_error": "For doubly charged ions in crystals without moments we have compared only four barriers with measurements, which plain r²SCAN missed by 0.1 to 0.3 eV, three of them too low."}, "notes": ["The barrier is the least energy, above the lowest form of one isolated vacancy, at which the hops that were found join into one network in three directions. The energy to make the vacancy, its binding to other defects, and zero-point motion are left out.", "The supercell has 72 atoms and repeats every 10.0 Å, with the crystal's lattice held. The vacancy is made by removing Ca²⁺, against a uniform background charge, so no polaron goes with it.", "The potential's own figures and the size corrections come from structures that the learned potential PET-MAD relaxed and DFT didn't. The potential was trained on r²SCAN, and has no notion of charge.", "Each energy has its own size correction, for the strain between the defect and its periodic copies, which the potential finds in a cell of 288 atoms. By a sum over point charges, the charge's interaction with its copies makes the barrier too high by about 0.8 eV divided by the static permittivity, which wasn't calculated.", "The limiting hop is that of DFT's path, and needn't be the one that sets the potential's own barrier.", "The search follows a limited number of forms and hops, and can miss a lower path.", "Fixed settings of the search for hops, unless a run says otherwise: BFGS relaxes the defect's forms to 0.015 eV/Å or for 150 steps, whichever comes first. Each hop is first relaxed halfway along, in up to 5 of the roomiest ways past the atoms in between. Only hops that may bear on a barrier, and a few more, get a band, by one of those ways. Another way gets one only if its middle lies below that band's top, so a lower way can be missed. A band starts with 5 to 9 images between its ends, and has springs of 1 eV/Å² and the improved tangent. FIRE moves it to 0.3 eV/Å or for 25 steps, and then, with its top image climbing and looser limits for the others, to 0.04 eV/Å or for 80 steps. A band that passes a resting place is split there. A top image that hasn't settled is then moved on its own, by BFGS. A hop is given up if its ends relax to other places, if over 0.12 eV/Å is left on its top image, or if an atom jumps over 2.2 Å between images. In a larger cell BFGS relaxes each form and saddle to 0.01 eV/Å or for 110 steps, with a saddle kept from moving along its unstable mode, or along its band if none is found. It counts as lost there if its fastest atom's distance to one of its 4 nearest neighbours changes by over 0.3 Å. Any band still running 120 minutes into the search is stopped, and so is any relaxation at 180 minutes.", "Fixed settings of the denser bands in PET-MAD: up to 12 hops that still have no saddle, and may decide the easiest path or the barrier that was asked for, get such bands from two starts, and keep the lower. Those have 7 to 35 images between their ends, whatever number the run has set, and springs of 5 eV/Å². FIRE moves them whole for up to 250 steps, and only then do their top images climb, by BFGS. They are given up 220 minutes into the search, and in this potential the search's other two limits on time are 180 minutes longer than usual.", "Fixed settings of DFT's correction of a hop: it takes up to 10 quasi-Newton steps, which start from the potential's force constants and move no atom over 0.2 Å. They end once the next is predicted to change the energy by under 0.02 eV, or 0.06 after the last that is allowed, and that change is added. A saddle whose first forces reach 0.15 eV/Å (rms) is also tested by a step off it, if any step is left.", "The values leave out spin–orbit coupling.", "The remaining notes are on the crystal's structure and ground state.", "In a wide-gap oxide of Ti, V, Nb, Ta, Mo or W, the gap in r²SCAN is typically 0 to 15% below the measured edge of absorption, by our tests."], "structure": {"origin_choice": 2, "cell": {"a": 5.243, "c": 11.341}, "sites": [["Ca", "4a", 0, 0.25, 0.125], ["W", "4b", 0, 0.25, 0.625], ["O", "16f", 0.1535, 0.0087, 0.711]], "relaxed_in": "r²SCAN", "starting_structure": "a calculated one from the Materials Project"}, "values": {"barrier_in_all_three_directions_eV": 2.04, "hops_calculated_in_DFT": [{"between": "two Ca sites", "length_Å": 3.86, "direction": "along ⟨021⟩", "saddle_above_the_lowest_form_eV": 2.0}, {"between": "two Ca sites", "length_Å": 3.86, "direction": "along ⟨201⟩", "saddle_above_the_lowest_form_eV": 2.04}], "neighbours_of_the_moving_ion": {"at_the_limiting_saddle": "4 O at 2.12 to 2.34 Å", "nearest_other_atom_there": "O at 3.09 Å", "nearest_O_there_had_they_not_moved": "1.51 to 2.55 Å", "nearest_O_when_it_is_on_its_lattice_site": "8 at 2.45 Å"}, "size_correction_in_the_barrier_eV": 0.12, "by_the_learned_potential_alone": {"barrier_in_all_three_directions_eV": 1.81, "energies_along_the_limiting_hop_without_size_correction_eV": [0.0, 0.22, 0.72, 1.3, 1.66, 1.34, 0.76, 0.25, 0.01], "limiting_hop_bows_by_Å": 0.2}}, "ground_state": {"method": "r²SCAN", "program": "dft", "energy_above_hull_meV_per_atom": 0, "magnetic_order": "none"}, "notes_on_the_results": {"notes": ["On the potential's vacancy and saddle, r²SCAN found forces of 0.15 eV/Å (rms). Relaxing them in r²SCAN moved atoms by up to 0.07 Å. That took 1 step for the vacancy and 1 step for the saddle.", "Of 4 candidate hops, the potential has a finished band for each. With no correction for the cell's size, it has the limiting hop's top at 1.66 eV. The lowest hops that this calculation left to the potential are one of 5.24 Å along a, with its top at 2.64 eV; one of 5.24 Å along b, at 2.70 eV.", "The easiest path, which crosses the crystal along a, or along a like direction in a separate row, takes 2.00 eV, by a calculation that rests partly on structures which only the potential relaxed.", "In the supercell the potential has 1.66 eV for the saddle that limits its own easiest path, and on the same structures, with no atom moved, a second potential, PET-OMat, has 1.74 eV.", "The remaining notes are on the crystal's structure and ground state.", "The crystal's relaxation began in space group C2/c with 12 atoms in the primitive cell, and ended within 0.03 Å of the higher symmetry of space group I4_1/a.", "An estimate puts this formula's other structure higher. It rests on a stored DFT result in the DFT code's r²SCAN+rVV10, shifted by a fit to the scale of the DFT code's r²SCAN. Only the shift depends on a structure that a learned potential relaxed."]}, "run_times": {"this_property": ["The learned potential PET-MAD, relaxations and nudged elastic bands for a vacancy's hops, then single points of the smaller cell in PET-OMat (71 atoms, at least 4 paths, minima and saddles relaxed again with 287 atoms): 4.4 min on 16 vCPUs (Intel Xeon).", "The learned potential PET-MAD, finite-difference Hessian to precondition DFT's steps, 3 runs (71 atoms): 53 to 84 s each on 4 vCPUs, summing to 3.6 min.", "r²SCAN single point (71 atoms, 1 k-point, charged cell): 29 s on 4 vCPUs (AMD EPYC).", "r²SCAN single point, 7 runs (71 atoms, 1 k-point, charged cell): 17 to 23 s each on 4 vCPUs (AMD EPYC), summing to 2.4 min.", "Together these used 97 vCPU-minutes."]}}